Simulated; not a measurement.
{"formula": "Hf4NSe5", "space_group": "C2/m", "property": "relaxed structure and formation energy", "method": {"name": "r²SCAN", "program": "dft", "known_error": "On compounds other than oxides and halides in our tests, it missed measured formation enthalpies by 0.06 eV per atom and volumes by 1.6% on average. Its competing phases and elements may have used any of our builds. Put on one zero, their energies agreed within 0.13 meV per atom in nine of ten, but about one magnetic run in fifty ended in another state."}, "notes": ["The values with spin–orbit coupling rest on a further run, with no atom moved. All the others leave it out.", "The hull is built from a list of measured and predicted phases of these elements, in the same method. Most of those were relaxed by a learned potential and then loosely by DFT, which in a few left the potential's cell as it was.", "In our tests the cohesive energies of 22 transition metals missed by 0.4 eV per atom on average, and a compound carries its elements' errors in proportion.", "The states at the Fermi level are averaged over about 0.1 eV.", "A label such as Hf1 counts that element's sites, in the structure's order.", "The formation energy is relative to hcp Hf, N₂ molecules and trigonal Se.", "Our list of phases has no other structure of this formula, so none was compared."], "structure": {"cell": {"a": 16.106, "b": 3.576, "c": 7.326, "beta": 102.66}, "sites": [["Hf", "4i", 0.1426, 0, 0.0708], ["Hf", "4i", 0.5007, 0, 0.7843], ["N", "2a", 0, 0, 0], ["Se", "2c", 0, 0, 0.5], ["Se", "4i", 0.3301, 0, 0.178], ["Se", "4i", 0.3353, 0, 0.6625]], "relaxed_in": "r²SCAN", "before_relaxation": {"source": "a guess, made by putting other elements into a known structure and scaling its cell", "space_group": "C2/m", "cell": {"a": 15.94, "b": 3.613, "c": 7.367, "beta": 101.91}, "sites": [["Hf", "4i", 0.1585, 0, 0.0765], ["Hf", "4i", 0.4996, 0, 0.7677], ["N", "2a", 0, 0, 0], ["Se", "2c", 0, 0, 0.5], ["Se", "4i", 0.3297, 0, 0.1804], ["Se", "4i", 0.3342, 0, 0.6699]]}}, "values": {"formation_energy_eV_per_atom": -1.477, "energy_above_hull_meV_per_atom": 106, "cohesive_energy_eV_per_atom": 5.76, "band_gap_eV": 0.0, "states_at_fermi_level_per_eV_per_atom": 0.27, "unenhanced_sommerfeld_coefficient_mJ_per_K2_per_mol_of_atoms": 0.63, "density_g_per_cm3": 9.06, "volume_Å3_per_atom": 20.58, "magnetic_order": "none", "formation_energy_with_spin_orbit_eV_per_atom": -1.473, "band_gap_with_spin_orbit_eV": 0.0, "states_at_fermi_level_with_spin_orbit_per_eV_per_atom": 0.27, "dimensions_of_bonding": 3, "is_polar": false, "nearest_neighbours_Å": {"Hf–N": 2.24, "Hf–Se": 2.61}, "neighbours": {"Hf1": "1 N at 2.24 Å, 5 Se (2 at 2.61, 2 at 2.66 and 1 at 2.95 Å) and 4 Hf at 3.27 Å [HfNSe₅ octahedron, uneven bonds, angles 81 to 99°]", "Hf2": "2 N at 2.39 Å, 4 Se (1 at 2.62, 1 at 2.68 and 2 at 2.74 Å) and 5 Hf (1 at 3.16 and 4 at 3.27 Å) [HfN₂Se₄ octahedron, angles 81 to 97°]", "N": "6 Hf (2 at 2.24 and 4 at 2.39 Å)", "Se1": "4 Hf at 2.74 Å", "Se2": "4 Hf (2 at 2.66, 1 at 2.68 and 1 at 2.95 Å)", "Se3": "3 Hf (2 at 2.61 and 1 at 2.62 Å)"}, "lowest_mixture_of_other_formulas": [{"formula": "HfSe2", "space_group": "P-3m1", "share_of_atoms": 0.6, "formation_energy_eV_per_atom": -1.554, "structure_is_from": "the Materials Project"}, {"formula": "HfN", "space_group": "P6_3/mmc", "share_of_atoms": 0.2, "formation_energy_eV_per_atom": -1.918, "structure_is_from": "OQMD"}, {"formula": "HfSe", "space_group": "P-6m2", "share_of_atoms": 0.2, "formation_energy_eV_per_atom": -1.331, "structure_is_by_analogy": true}], "energy_above_that_mixture_meV_per_atom": 106}, "notes_on_the_results": {"notes": ["DFT reaches this structure both by itself and after a learned potential has taken the relaxation's first steps. No distortion of lower symmetry was looked for, except any that an order of spins or orbitals brings, so the crystal may be unstable against one.", "Through its 1 N and 5 Se, Hf1 shares edges with 8 Hf, and corners with 2 Hf (Hf–N/Se–Hf 171 to 180°). Through its 2 N and 4 Se, Hf2 shares edges with 8 Hf, and corners with 5 Hf (Hf–N/Se–Hf 171 to 180°).", "The HfN in the mixture lies 39 meV per atom below a measured form, which is in space group Fm-3m (COD 1539063).", "No lower state came from starting with parallel spins."]}, "run_times": {"relaxation_and_ground_state": ["The learned potential PET-MAD, first guess at the structure, which DFT may not use (10 atoms): 15 s on 4 vCPUs (Intel Xeon).", "r²SCAN single point, 3 runs (10 atoms): from 20 s (160 k-points, light settings) to 47 s (60 k-points, spin-polarised) on 4 vCPUs (Intel Xeon), summing to 1.9 min.", "r²SCAN single point, 3 runs (10 atoms): from 11 s (160 k-points, spin-polarised, light settings) to 16 s (450 k-points) on 16 vCPUs (Intel Xeon), summing to 41 s.", "r²SCAN relaxation, 2 runs (10 atoms): 11 s (80 k-points, 6 steps) and 25 s (192 k-points, 8 steps) on 16 vCPUs (Intel Xeon).", "r²SCAN single point with band energies (10 atoms, 240 k-points, bands at 282 k-points): 14 s on 16 vCPUs (Intel Xeon).", "r²SCAN single point with density of states (10 atoms, 96 k-points, 768-point k-mesh for the density of states): 19 s on 16 vCPUs (Intel Xeon).", "r²SCAN+SOC single point with density of states (10 atoms, 96 k-points, 768-point k-mesh for the density of states): 81 s on 16 vCPUs (Intel Xeon).", "Together these used 59 vCPU-minutes."]}}